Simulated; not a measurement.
{"formula": "Pt4Cu2Ga", "space_group": "P1", "property": "orbital make-up of the electronic states", "method": {"name": "r²SCAN, with Löwdin's projections of the states", "program": "our DFT code", "known_error": "In our tests on 61 crystals, our DFT code and VASP agreed within 0.05 eV on a centre and 1 point on a share nine times in ten, but another choice of orbitals often changes a share by 10 to 60% of itself, and typically moves a centre by 0.1 eV, or by 0.3 for an early metal's d and 0.7 for a metal's p."}, "notes": ["Our DFT code projects the states on free atoms' orbitals, made orthogonal by Löwdin's method, and our own script averages over energy, so counts and shares are approximate.", "A shell's centre is the mean energy of the middle 80% of its filled states, over all its element's atoms, and its marks are the means around their 10% and 90% points. Its count includes its share of the bonds, so a formally empty shell has one too.", "Energies are from the Fermi level, and states are counted down to −12 eV, or −17 for Ga 4s and Ga 4p. A shell may have gaps between its marks, so its centre is a mean and needn't be a level. Weight in a distant band can pull a mark far out, and the centre too.", "Densities of states are of both spins, and are converged to about 5%, except beside narrow peaks and in dips. Those at the Fermi level are averaged over about 0.1 eV, so beside a steep edge they take in its tail.", "The rest of the states lies in shells that aren't named, such as most elements' outer s, or in no orbital, as between the atoms. Most metals' empty p shells aren't projected on, so their neighbours' counts and shares take in part of that weight.", "These states are calculated without spin–orbit coupling, which would split Pt 5d."], "structure": {"cell": {"a": 5.445, "b": 6.186, "c": 7.074, "alpha": 114.17, "beta": 102.11, "gamma": 103.41}, "sites": [["Pt", "1a", 0, 0, 0], ["Pt", "1a", 0.0493, 0.5656, 0.7021], ["Pt", "1a", 0.1235, 0.1338, 0.45], ["Pt", "1a", 0.2256, 0.7287, 0.1624], ["Pt", "1a", 0.44, 0.4308, 0.2876], ["Pt", "1a", 0.5069, 0.0044, 0.0074], ["Pt", "1a", 0.5577, 0.5758, 0.726], ["Pt", "1a", 0.7704, 0.2718, 0.8442], ["Cu", "1a", 0.3467, 0.8408, 0.5712], ["Cu", "1a", 0.7247, 0.7107, 0.1531], ["Cu", "1a", 0.8414, 0.8438, 0.5686], ["Cu", "1a", 0.9365, 0.4338, 0.2816], ["Ga", "1a", 0.2821, 0.2928, 0.8709], ["Ga", "1a", 0.6342, 0.1438, 0.4288]], "relaxed_in": "r²SCAN", "starting_structure": "a calculated one from the Alexandria database"}, "values": {"filled_shells": {"Pt 5d": {"electrons_per_atom": 9.0, "centre_eV": -3.45, "lower_mark_eV": -6.0, "upper_mark_eV": -1.0}, "Cu 3d": {"electrons_per_atom": 9.7, "centre_eV": -2.58, "lower_mark_eV": -4.3, "upper_mark_eV": -1.2}, "Ga 4s": {"electrons_per_atom": 1.2, "centre_eV": -7.75, "lower_mark_eV": -9.9, "upper_mark_eV": -2.2}, "Ga 4p": {"electrons_per_atom": 2.3, "centre_eV": -4.83, "lower_mark_eV": -7.6, "upper_mark_eV": -1.5}}, "states_at_the_fermi_level_per_eV_per_atom": 0.4, "mean_states_per_eV_per_atom_in_ranges_from_the_fermi_level": {"−1.5 to 0 eV": 1.02, "−0.3 to 0 eV": 0.43, "0 to 0.3 eV": 0.43, "0 to 1.5 eV": 0.36}, "shares_at_the_fermi_level_percent": {"Pt 5d": 66, "Cu 3d": 10, "Ga 4p": 7, "Ga 4s": 2, "the rest": 15}, "states_at_the_fermi_level_per_eV_per_atom_of_its_element": {"Pt 5d": 0.47, "Cu 3d": 0.13, "Ga 4s": 0.07, "Ga 4p": 0.19}}, "ground_state": {"method": "r²SCAN", "program": "our DFT code", "energy_above_hull_meV_per_atom": 76, "magnetic_order": "none"}, "notes_on_the_results": {"notes": ["Within 1.5 eV of the Fermi level the density of states, per eV and atom and averaged over about 0.1 eV, is highest (1.62) at the lower end of that range. Within 1.5 eV of the Fermi level it is lowest (0.27) at +1.30 eV."]}, "run_times": {"this_property": ["Our DFT code, r²SCAN single point with density of states (14 atoms, 294 k-points, 1,859-point k-mesh for the density of states): 7.0 min on 16 vCPUs (Intel Xeon)."]}}